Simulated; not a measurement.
{"formula": "Cu2InGaO4", "space_group": "P-3m1", "property": "point defect", "of": {"defect": "Sn on In's site"}, "method": {"name": "DD-RSH-CAM supercell at one k-point, with the atoms held where r²SCAN left them after a search in PBEsol, and corrected for its size", "program": "VASP 6.6.1, with our DFT code for the band gap and the permittivities, and pydefect 0.10.1 for the correction", "known_error": "Seventeen donors' levels were 0.19 eV from measured ones on average, but the six deeper than 0.1 eV were 0.4 off and the worst 1.7."}, "notes": ["Charges from +1 to −1 were calculated, in a supercell of 96 atoms whose images lie 10.9 Å apart. There, at one mean-value k-point, away from Γ, VASP relaxed nine defect structures with PBEsol, and then, with r²SCAN, the best at each charge that the defect held. A relaxation stops, often at its first step in the second functional, once it is predicted to gain under 4 meV more in the first or 8 meV in the second, and that gain is counted. One that runs out of steps may have up to 50 meV left. The size correction (after Kumagai and Oba) uses a static permittivity of 6.7 to 11.0 by axis.", "Only the nearest neighbours are listed, so longer bonds may be left out.", "A shallow level's depth isn't the hybrid's own, since the model takes its mass and permittivity from the study in r²SCAN.", "The remaining notes are on the crystal's structure and ground state.", "r²SCAN binds monovalent Cu in oxides too weakly against divalent Cu and the metal, by about 0.1 eV for each Cu atom in our test against measurement. So it makes Cu₂O unstable against CuO and Cu, though the real one is stable.", "r²SCAN puts Cu's and Ag's filled d levels too high, so such a compound's gap is typically 0.8 to 1.5 eV too narrow, and can close."], "caution": "Some of these results are doubtful; see the notes after them.", "values": {"host_band_gap_eV": 2.64, "stable_charges": [1, 0], "transition_levels": [{"charges": "+1/0", "above_valence_band_eV": 2.56, "below_conduction_band_eV": 0.07, "kind": "shallow donor"}]}, "structure": {"cell": {"a": 3.132, "c": 11.548}, "sites": [["Cu", "2d", "1/3", "2/3", 0.2584], ["In", "1a", 0, 0, 0], ["Ga", "1b", 0, 0, 0.5], ["O", "2d", "1/3", "2/3", 0.0992], ["O", "2d", "1/3", "2/3", 0.4177]], "relaxed_in": "r²SCAN", "starting_structure": "a calculated one from the Open Quantum Materials Database"}, "ground_state": {"method": "r²SCAN", "program": "our DFT code", "energy_above_hull_meV_per_atom": 66, "magnetic_order": "none"}, "notes_on_the_results": {"notes": ["VASP then ran DD-RSH-CAM on two of the defect's structures and on the perfect cell, with the atoms held. Those are the states that were stable in r²SCAN or might become so, and the hybrid hasn't tested any other charge. The valence-band top is the perfect cell's highest level, moved by r²SCAN's step from its k-point to the true top, and the gap of 2.6 eV is DD-RSH-CAM's by our DFT code. DD-RSH-CAM's share of exact exchange falls from 100% at short range to 19% at long range, which is the inverse of the crystal's electronic permittivity, and is half way between at 0.3 Å. In our tests DD-RSH-CAM gives Cu₂O its measured gap, but makes those of CuCl, CuBr and CuI 0.5 to 0.8 eV too wide.", "As the Fermi level rises through the gap, the defect's charge goes from +1 to 0. (+1/0) is shallow: no deeper state of its electron was found, and a hydrogen-like model with a calculated band mass of 0.48 free-electron masses binds it by roughly 0.075 eV. No negative state was found to be stable in the gap.", "Counting from the valence-band top, the study from r²SCAN's energies, in HSE06's gap of 1.9 eV, has (+1/0) shallow, about 0.075 eV from the conduction-band bottom by a hydrogen-like model.", "At a charge of +1, it has 6 O at 2.06 Å, where In had 6 O at 2.14 Å.", "In DD-RSH-CAM some of the charge is in a band at a charge of 0, so that state is left out.", "At a charge of −1 the extra electrons spread widely from each of the search's usual starting structures that settled in PBEsol, whose conduction band lies too low. So three distorted starting structures were relaxed again at a k-point where that band lies 0.85 eV higher. None gave a settled structure with those electrons localised in the gap. A DX centre isn't ruled out.", "These further numbers aren't settled. A state at a charge of 0 isn't counted, since some of the charge is in a band. If it is counted, then by DD-RSH-CAM's own states, at +1 and 0, (+1/0) lies 0.19 eV below the conduction-band bottom. The energy of so spread an electron depends on the cell. At its one k-point, the perfect crystal's lowest empty level lies 0.50 eV above the conduction-band bottom, and the electron gains up to 0.32 eV by exchange with itself."]}, "run_times": {"this_property": ["Our DFT code, r²SCAN DFPT permittivity and Born charges with their ground state (8 atoms, 225 k-points, further k-points of its own for the field's response): 24 s on 16 vCPUs (Intel Xeon).", "Our DFT code, RPA@r²SCAN dielectric matrix at one q-point with its ground state (8 atoms, 9 k-points, 881 empty bands, 150 eV screening cutoff): 15 s on 4 vCPUs (Intel Xeon).", "Our DFT code, DD-RSH-CAM single point (8 atoms, 225 k-points): 45 s on 16 vCPUs (AMD EPYC).", "Our DFT code, DD-RSH-CAM's screened stand-in single point with band energies (8 atoms, 225 k-points, bands at 3 k-points): 70 s on 16 vCPUs (AMD EPYC).", "Our DFT code, r²SCAN single point (8 atoms, 144 k-points): 7 s on 4 vCPUs (Intel Xeon Platinum 8488C).", "Our DFT code, HSE06 single point with band energies (8 atoms, 225 k-points, bands at 3 k-points): 48 s on 16 vCPUs (AMD EPYC).", "Our DFT code, r²SCAN single point with band energies (8 atoms, 225 k-points, bands at 4 k-points): 7 s on 4 vCPUs (AMD EPYC).", "Our DFT code, r²SCAN DFPT Γ-point phonons, permittivity and Born charges with their ground state (8 atoms, 225 k-points, further k-points of its own for the field's response): 33 s on 16 vCPUs (AMD EPYC).", "pydefect, finite-size charge corrections, 9 runs: 2 to 3 s each on 4 vCPUs, summing to 22 s.", "Its runs, timed or not, include those on the perfect crystal, and the semilocal search for the defect's structures."]}}